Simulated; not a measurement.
{"step": "C2H4* → 2 CH2*", "face": "Ru(10-15)", "about": "Part of a network of reactions for the thermal atomic layer deposition of Ru on itself. The slab was cut from the crystal at rev-vdW-DF2's lattice (a = 2.711, c = 4.276 Å), and is 7.2 Å thick, with its lowest 50% of atoms held. It has narrow (0001) terraces, between steps of both close-packed sorts. In rev-vdW-DF2's tests of this slab with Cl, CO and an adatom, a finer k-mesh than the energies' moved an energy of adsorption by up to 0.01 eV (0.6%), a wider cell (where the site was the same) by 0.01 eV (0.6%), and more held layers by 0.13 eV (7.0%), where the percentages are of those energies' mean size.", "method": "Plane-wave PAW DFT in our DFT code. rev-vdW-DF2 made the structures and vibrations, from starts that learned potentials proposed, and r²SCAN+rVV10, optB88-vdW and RPBE are single points on those structures. optB88-vdW is close kin to rev-vdW-DF2, so their agreement shows little, and RPBE has no dispersion, so it binds large fragments too weakly. A star marks what is adsorbed. Each fragment is alone in its cell on a clean face, where a film that grows is crowded and rough. Energies are electronic, with no zero-point energy unless they say so. The slab is Ru80, with its lowest 40 atoms held, in a cell of 1.35 nm² by 22.5 Å, with a dipole correction. Its k-mesh is 2×2 shifted for structures and 3×3 for energies, which are extrapolated from a Gaussian smearing of 0.2 eV. Each energy had a search for lower electronic states. rev-vdW-DF2's also tested for a magnet, and the other methods have spin only where it found one. Wavenumbers are with the slab held still, so by the reduced mass the stretch of a bond to one of its atoms is too low, by up to about half where that atom is much the lighter. Reactants and products are each at their lowest found, and apart, from runs that aren't among those timed here. Free molecules and solids were relaxed in rev-vdW-DF2 too, in cells and meshes of their own, and each method has one cutoff for them and the slab. Atoms count as bonded within 1.22 times the sum of their covalent radii plus 0.1 Å, and hollows of different stacking aren't told apart.", "search": "The learned potential PET-MAD began 18 scans and 40 guesses with the bonds half made, and refined the lowest, which it also tried at 24 other places. Another learned potential climbed from 32 copies of the lowest tops. DFT tried 3 of the lowest paths, and a lower one may exist. Moves between sites and conformers are taken to be faster than the step. One calculator jumped between all these structures, which is the likely cause of any warning on its trajectory's energy.", "known_errors": ["Against 15 barriers of small molecules on Ru, Rh, Ir and NiAl, derived from measurements (three are those of functionals that match molecular beams, one of them RPBE), the mean absolute error was 0.41 eV (46% of the mean size) in rev-vdW-DF2, 0.50 (55%) in r²SCAN+rVV10, 0.35 (39%) in optB88-vdW and 0.16 (18%) in RPBE. On average rev-vdW-DF2 put the 7 from the gas 0.56 eV (77%) too low, the 5 splittings on the surface 0.29 eV (31%) too low and the 3 recombinations 0.28 eV (22%) too high. In rev-vdW-DF2, 29 differences between them of over 0.2 eV (0.87 on average) were 58% off, and 86% had the right sign. So rev-vdW-DF2 missed our pass mark (0.2 eV and 25%, with differences under 50% off and 85% right in sign). RPBE met it. Trends between faces are barely tested. No measured case had a halogen, a precursor or a large ligand, or was on Mo or a silicide.", "A random 162 steps were searched again on PET-MAD alone, about three times as hard and from another seed. In rev-vdW-DF2 its top was over 0.1 eV lower (about 14% of a typical barrier) in 24, and that much higher in 11. Only 10 of the lower ones were converged saddles that lead to the products, and those were at most 0.5 eV lower.", "As a test of the program alone, VASP made r²SCAN+rVV10 single points on the same structures for 1099 steps of smaller fragments without spin. Its barriers differed from our DFT code's by a mean 0.004 eV (0.6% of their mean size), and by at most 0.03."], "outcome": "The top is a saddle that was converged on DFT's forces, with a negative curvature along its mode. DFT relaxations from its two sides gave the structures before and after it. Those could stop at 0.05 eV/Å, so either may be a shelf and no true minimum.", "top_above_the_reactants_eV": {"rev-vdW-DF2": 1.09, "r²SCAN+rVV10": 1.16, "optB88-vdW": 1.08, "RPBE": 1.09, "range": "0.08 eV, 7% of their mean size (0.08 eV without RPBE)"}, "top_above_the_free_molecule_eV": {"rev-vdW-DF2": -0.69, "r²SCAN+rVV10": -0.87, "optB88-vdW": -0.62, "RPBE": -0.01, "range": "0.86 eV, 157% of their mean size (0.25 eV without RPBE)", "signs": "too near zero to tell"}, "reaction_energy_eV": {"rev-vdW-DF2": 0.13, "r²SCAN+rVV10": 0.03, "optB88-vdW": 0.32, "RPBE": 0.36, "range": "0.33 eV, 157% of their mean size (0.29 eV without RPBE)", "signs": "too near zero to tell"}, "rates": {"about": "By transition-state theory, at kT/h over the highest in free energy of the top and the two sides, with no tunnelling, diffusion or count of equivalent paths. Where two fragments meet, a constant is per site, and is to be multiplied by both coverages. The adsorbate's atoms vibrate harmonically on a rigid slab, with imaginary modes and those under 50 cm⁻¹ raised to that, which understates the entropy of what is loosely bound.", "°C": [200, 300, 400], "forward": {"rev-vdW-DF2_zero_point_change_to_the_top_eV": -0.09, "rev-vdW-DF2_prefactor_over_the_top_at_300_°C_per_s": "1.6e+13", "log10_rate_constant_per_s": {"rev-vdW-DF2": [2.4, 4.4, 5.8], "r²SCAN+rVV10": [1.7, 3.8, 5.3], "optB88-vdW": [2.5, 4.4, 5.8], "RPBE": [2.5, 4.4, 5.8], "range": [0.8, 0.6, 0.5], "range_without_RPBE": [0.8, 0.6, 0.5]}}, "backward": {"rev-vdW-DF2_zero_point_change_to_the_top_eV": 0.11, "rev-vdW-DF2_prefactor_over_the_top_at_300_°C_per_s": "3.6e+13", "log10_rate_constant_per_s": {"rev-vdW-DF2": [2.1, 4.1, 5.5], "r²SCAN+rVV10": [0.3, 2.7, 4.3], "optB88-vdW": [4.3, 5.9, 7.1], "RPBE": [4.6, 6.2, 7.3], "range": [4.3, 3.5, 3.0], "range_without_RPBE": [4.0, 3.2, 2.8]}}, "from_the_gas": {"about": "Of an ideal gas that is trapped at every collision, and then either leaves or takes this step, on 15 sites a nm².", "collisions_per_site_and_s_at_10_Pa": [15000.0, 14000.0, 13000.0], "log10_chance_per_collision": {"rev-vdW-DF2": [0.0, 0.0, 0.0], "r²SCAN+rVV10": [0.0, 0.0, 0.0], "optB88-vdW": [0.0, 0.0, 0.0], "RPBE": [-2.6, -2.6, -2.6], "range": [2.6, 2.6, 2.6], "range_without_RPBE": [0.0, 0.0, 0.0]}}}, "in_rev-vdW-DF2": {"apart": {"C2H4*": "C to 1 Ru; C to 2 Ru", "CH2*": "C to 3 Ru; H to 1 Ru"}, "along_the_path": {"before": {"eV_against_the_top_on_the_structures_mesh": -1.09, "parting_C1–C4_Å": 1.44, "bonded": "C to 1 Ru; C to 2 Ru"}, "top": {"eV_against_the_top_on_the_structures_mesh": 0.0, "parting_C1–C4_Å": 2.06, "bonded": "C to 2 Ru (×2)"}, "after": {"eV_against_the_top_on_the_structures_mesh": -0.57, "parting_C1–C4_Å": 2.94, "bonded": "C to 2 Ru (×2)"}}, "at_the_top": {"bonds_to_the_slab_Å": {"C1–Ru(s)": [2.06, 2.31], "C4–Ru(s)": [2.07, 2.3]}, "own_bonds_Å": {"C1–H2": 1.1, "C1–H3": 1.1, "C4–H5": 1.1, "C4–H6": 1.1}, "bader_charge_e": -0.5, "bader_charges_e": {"C1": -0.34, "H2": 0.04, "H3": 0.05, "C4": -0.35, "H5": 0.05, "H6": 0.04}, "work_function_eV": {"clean": 4.87, "with_it": 4.68}, "d_band_centre_of_the_bonded_atoms_when_clean_eV": -1.32, "largest_move_of_a_slab_atom_Å": 0.15, "wavenumbers_cm-1": "454i 78 94 148 515 527 581 595 721 840 847 898 1307 1325 2968 2976 3053 3063", "structure_Å": "C1 0.00 0.00 1.58; H2 0.74 -0.09 2.39; H3 -1.02 -0.26 1.91; C4 -0.22 2.05 1.58; H5 -1.27 2.08 1.90; H6 0.48 2.29 2.39; Ru(s) 0.36 1.07 -0.15; Ru(s) 0.59 -1.51 -0.06; Ru(s) 0.03 3.64 -0.06"}}, "notes": ["No barrier was sought between the gas and its adsorbed state."], "run_times": ["a search for a fragment's poses with the learned potential PET-MAD (86 atoms): 293 s on 16 vCPUs (Intel Xeon).", "a search for a step's saddles with the learned potential PET-MAD (86 atoms): 1,323 s on 16 vCPUs (Intel Xeon).", "rev-vdW-DF2 search for a saddle and its ends in our DFT code, with the learned potential PET-MAD choosing the steps, 2 runs (86 atoms): 947 to 1,457 s each on 16 vCPUs (AMD EPYC, Intel Xeon).", "rev-vdW-DF2 relaxation of a slab in our DFT code (80 atoms): 45 s on 16 vCPUs (AMD EPYC).", "rev-vdW-DF2 single point on a slab in our DFT code, with a search for lower electronic states, 3 runs (80 to 86 atoms): 29 to 944 s each on 16 vCPUs (AMD EPYC, Intel Xeon).", "r²SCAN+rVV10 single point on a slab in our DFT code, with a search for lower electronic states, 2 runs (80 to 86 atoms): 156 to 605 s each on 16 vCPUs (AMD EPYC, Intel Xeon).", "optB88-vdW single point on a slab in our DFT code, with a search for lower electronic states, 2 runs (80 to 86 atoms): 54 to 268 s each on 16 vCPUs (AMD EPYC, Intel Xeon).", "RPBE single point on a slab in our DFT code, with a search for lower electronic states, 2 runs (80 to 86 atoms): 37 to 57 s each on 16 vCPUs (AMD EPYC).", "searches for saddles and their ends with a learned potential, and not DFT (86 atoms): 22 s on one shared H100.", "rev-vdW-DF2 force constants of an adsorbate by finite differences in our DFT code (86 atoms): 2,728 s on 16 vCPUs (Intel Xeon)."]}